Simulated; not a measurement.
{"formula": "MgNi6In5", "space_group": "Immm", "property": "electric field gradients and quadrupole couplings", "method": {"name": "r²SCAN", "program": "our DFT code", "known_error": "In our tests on 74 crystals, 83 quadrupole couplings of various elements lay typically 10% from the measured ones, and within 25% four times in five, though small ones can be far off."}, "notes": ["The gradients are for atoms at rest. Vzz is the tensor's principal value of largest size. A coupling is the size of eQVzz/h, for the isotope's tabulated quadrupole moment Q (Stone, IAEA, INDC(NDS)-0833, 2021). A site's number counts its element's sites in the structure's order.", "Spin–orbit coupling is left out, which can move the gradients at and beside In. In our tests it moved some heavy elements' by next to nothing, and Bi's in Bi₂Se₃ by over half."], "caution": "Some of these results are doubtful; see the notes after them.", "values": {"sites": {"Mg": {"Vzz_1e21_V_per_m2": -0.05, "asymmetry": 0.25, "isotope": "25Mg", "quadrupole_coupling_size_MHz": 0.244, "highest_NQR_line_MHz": 0.072}, "Ni1": {"Vzz_1e21_V_per_m2": 0.45, "asymmetry": 0.13, "isotope": "61Ni", "quadrupole_coupling_size_MHz": 1.75, "highest_NQR_line_MHz": 0.875}, "Ni2": {"Vzz_1e21_V_per_m2": -0.24, "asymmetry": 0.76, "isotope": "61Ni", "quadrupole_coupling_size_MHz": 0.94, "highest_NQR_line_MHz": 0.513}, "In1": {"Vzz_1e21_V_per_m2": -3.73, "asymmetry": 0.81, "Vzz_axis": "along b", "isotope": "115In", "quadrupole_coupling_size_MHz": 69.7, "highest_NQR_line_MHz": 11.0}, "In2": {"Vzz_1e21_V_per_m2": 0.23, "asymmetry": 0.22, "Vzz_axis": "along b", "isotope": "115In", "quadrupole_coupling_size_MHz": 4.33, "highest_NQR_line_MHz": 0.718}, "In3": {"Vzz_1e21_V_per_m2": 1.73, "asymmetry": 0.32, "Vzz_axis": "along b", "isotope": "115In", "quadrupole_coupling_size_MHz": 32.4, "highest_NQR_line_MHz": 5.35}}}, "structure": {"cell": {"a": 4.38, "b": 6.206, "c": 13.148}, "sites": [["Mg", "2a", 0, 0, 0], ["Ni", "4h", 0, 0.2408, 0.5], ["Ni", "8l", 0, 0.254, 0.1693], ["In", "2d", 0.5, 0, 0.5], ["In", "4i", 0, 0, 0.3315], ["In", "4j", 0.5, 0, 0.1592]], "relaxed_in": "r²SCAN", "starting_structure": "a calculated one from the Alexandria database"}, "ground_state": {"method": "r²SCAN", "program": "our DFT code", "energy_above_hull_meV_per_atom": 70, "magnetic_order": "none"}, "notes_on_the_results": {"notes": ["At In2, a coarser mesh of k-points changes the gradient by 21%.", "By Löwdin's projections, In1's p orbital along the axis of Vzz holds 1.02 electrons, and the two across it 0.80 each on average; In2's p orbital along the axis of Vzz holds 0.81 electrons, and the two across it 0.81 each on average; In3's p orbital along the axis of Vzz holds 0.80 electrons, and the two across it 0.92 each on average. These counts move charge from anions to cations, so they compare only between sites with like neighbours, and to about 0.03 electron. In our tests such counts followed large changes of a gradient, but not always those of about 10%.", "The gradient at Ni1 and Ni2 is less sure than the known error says. In our repeats of gradients over 0.3 × 10²¹ V/m² that passed our other checks, our DFT code's and VASP's sizes differed by over a quarter at 17 of 48 sites of Ni and 12 of 44 of Ir, against 4% of all others.", "At Mg, Ni1 and Ni2, a coarser mesh of k-points may change the gradient by up to a quarter, or by 0.04 × 10²¹ V/m² where it is small.", "Where the asymmetry is near 1, Vzz's sign and axis say little.", "The remaining notes are on the crystal's structure and ground state.", "The crystal's relaxation began in space group C2/m with 12 atoms in the primitive cell, and ended within 0.03 Å of the higher symmetry of space group Immm."]}, "run_times": {"this_property": ["Our DFT code, r²SCAN single point with electric field gradients, 2 runs (12 atoms): 13 s (480 k-points) and 29 s (1,125 k-points) on 16 vCPUs (AMD EPYC).", "Our DFT code, r²SCAN single point (12 atoms, 480 k-points): 32 s on 16 vCPUs (Intel Xeon).", "Together these used 20 vCPU-minutes."]}}